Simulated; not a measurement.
{"material": "amorphous Si₅₃B₄₇ oxide", "nominal_atomic_percent": {"B": 17.0, "O": 63.83, "Si": 19.17}, "how_its_cells_were_made": "The learned potential PET-MAD-S 1.6 cooled 6 melts of about 100 atoms (starting temperature 4400 to 4500 K) at 120 K/ps, with its pressure corrected to DFT's, to 45% of their starting temperature, and then to 300 K in a few ps. VASP, in r²SCAN+rVV10 without spin, then relaxed each glass's atoms and volume at 0 K. Springs kept the hot anions from pairing. So fast a quench leaves more disorder than a real glass has, and the composition may really crystallise or unmix.", "cell": "Number 6 of 6. One cell's values scatter about the glass's.", "atoms_in_the_cell": {"B": 18, "O": 65, "Si": 19}, "structure": {"method": "A learned potential's quench, last relaxed in r²SCAN+rVV10 by our DFT code.", "cubic_cell_side_angstrom": 11.493, "positions_angstrom": {"B": [[9.2, 7.84, 3.44], [4.13, 4.72, 0.14], [10.35, 4.88, 6.54], [9.27, 8.51, 11.18], [2.59, 6.45, 4.81], [7.14, 0.57, 9.37], [9.58, 6.7, 9.68], [0.95, 9.78, 8.93], [8.42, 2.47, 10.6], [5.81, 8.1, 2.78], [0.75, 6.6, 3.11], [0.06, 2.17, 1.42], [11.24, 7.75, 8.19], [9.7, 0.85, 5.36], [10.54, 1.99, 9.25], [7.82, 8.94, 1.61], [11.03, 3.64, 7.65], [7.11, 8.51, 6.49]], "O": [[4.67, 3.59, 11.07], [4.05, 3.2, 5.31], [7.92, 2.07, 2.39], [2.55, 10.83, 1.02], [10.57, 8.4, 0.08], [11.02, 8.04, 6.88], [6.2, 4.17, 2.23], [0.01, 5.49, 3.41], [5.09, 8.72, 3.76], [8.3, 7.85, 6.68], [9.05, 6.52, 3.13], [3.99, 9.89, 10.53], [3.57, 7.2, 5.39], [6.02, 7.84, 6.05], [9.8, 5.89, 5.87], [1.85, 7.01, 3.79], [8.92, 7.85, 10.04], [7.0, 9.86, 6.73], [5.61, 1.76, 1.25], [0.17, 4.69, 6.99], [2.87, 4.0, 3.02], [3.65, 1.1, 3.86], [9.84, 8.22, 4.59], [0.76, 3.34, 1.53], [4.93, 5.76, 0.49], [0.62, 8.45, 8.98], [0.23, 9.97, 1.8], [1.32, 0.14, 3.44], [3.96, 11.18, 8.2], [9.91, 1.48, 4.19], [3.07, 2.2, 1.08], [6.48, 8.86, 1.84], [7.65, 0.62, 8.1], [2.35, 5.17, 5.25], [6.21, 11.1, 9.66], [0.28, 7.34, 2.07], [8.46, 0.34, 5.65], [6.01, 2.16, 3.93], [9.24, 5.5, 10.22], [2.45, 0.23, 5.98], [8.7, 8.82, 2.65], [1.54, 10.41, 9.99], [5.02, 0.78, 6.05], [10.55, 6.7, 8.73], [9.48, 10.33, 7.52], [4.12, 9.71, 6.01], [0.63, 1.0, 1.03], [0.64, 10.51, 7.81], [8.01, 3.51, 11.38], [8.29, 9.19, 0.35], [11.44, 2.81, 8.6], [1.61, 2.49, 4.77], [7.53, 5.93, 0.75], [9.41, 3.93, 3.54], [1.79, 8.5, 0.23], [4.23, 1.03, 10.5], [10.77, 0.7, 6.23], [2.8, 4.74, 0.52], [9.72, 2.53, 10.18], [10.25, 2.16, 1.7], [5.87, 6.73, 2.72], [10.5, 0.68, 8.95], [9.73, 3.74, 7.09], [9.91, 5.0, 1.21], [7.51, 1.49, 10.31]], "Si": [[8.09, 11.02, 7.01], [1.21, 11.25, 1.86], [4.43, 2.09, 0.2], [9.35, 2.4, 3.0], [8.69, 4.97, 0.14], [2.5, 9.87, 11.2], [6.4, 2.56, 2.41], [2.17, 0.96, 4.54], [4.75, 1.81, 4.82], [10.78, 11.31, 7.6], [6.15, 5.64, 1.55], [9.99, 5.25, 2.81], [2.68, 3.73, 4.62], [4.59, 11.16, 9.7], [2.35, 3.57, 1.55], [4.67, 8.37, 5.29], [9.73, 7.51, 6.03], [0.36, 8.55, 1.03], [3.89, 11.2, 6.58]]}}, "density": {"method": "The volume that VASP's r²SCAN+rVV10 gave after the learned potential's quench.", "known_error": "It was 4% from the measured density (root mean square) in 45 oxide glasses and dense films.", "caution": "Some of these results are doubtful; see the notes after them.", "g_per_cm3": 1.93, "notes_on_the_results": {"caution": ["In this cell, 10% of the volume lies over 2.2 Å from any atom, where another cell of this glass has 4%. Such holes can put the density, the conductivity and the dielectric constants far under a dense film's."]}}, "thermal_conductivity": {"method": "Calculated by the harmonic theory of Allen and Feldman, in r²SCAN+rVV10 without spin, by our plane-wave PAW DFT code. That relaxed the cell's atoms again at its volume, to 0.003 eV/Å, and found its force constants by perturbation theory, at 500 eV and Γ. They were interpolated to 4×4×4 wavevectors, with the long-ranged forces of the Born charges. A mode's diffusivity sums its couplings to the others by the heat flux, and we gave that sum's delta function a Gaussian's standard deviation of 1.8 meV, which is four spacings of the lower half of the modes. The modes have Bose–Einstein statistics, and the structure is frozen at every temperature. Anharmonicity, the long free paths of sound waves, any electrons' heat and a film's interfaces are left out.", "known_error": "It usually reads low, and it failed its check on films. For about 55 bulk oxide glasses at room temperature, it gave a median 0.8 of the measured value, and 0.65 to 1.1 for eight in ten. About a quarter of those were measured as diffusivities, which we multiplied by our own heat capacities. For 19 oxide and nitride films the median was 0.8 too, but that range was 0.5 to 1.6, and it predicted the changes between one laboratory's films no better than assuming none. In–Zn and In–Ga–Zn oxides read 0.45 to 0.75, and no oxide of Hf or Zr could be checked. Other temperatures are nearly unchecked, and the cold values can be much lower still, as Si₃N₄'s was at 100 K.", "at_300_k_w_per_m_k": 0.587, "along_x_y_and_z_at_300_k_w_per_m_k": [0.569, 0.597, 0.595], "by_temperature_w_per_m_k": {"100 K": 0.291, "150 K": 0.397, "200 K": 0.476, "250 K": 0.538, "300 K": 0.587, "400 K": 0.66, "500 K": 0.711, "600 K": 0.747}}, "dielectric_response": {"method": "Perturbation theory in r²SCAN+rVV10 by our DFT code, on a shifted 2×2×2 mesh, with the ions' part from the harmonic modes at Γ. One soft mode can dominate that part in a cell.", "known_error": "These weren't themselves checked against measurements. In 356 oxide cells both constants were a median 2% above those of a method in VASP, whose static constant erred by about 25% against measured oxides. That one was 1.6 to 1.8 times too high for five of nine films with much La or Zr, and only 0.4 to 0.6 of the four highest measured constants, those of Nb₂O₅, SrTa₂O₆, LaLuO₃ and a bismuth borate.", "electronic_dielectric_constant": 2.05, "static_dielectric_constant": 3.3, "mean_born_charges_e": {"B": 2.16, "O": -1.52, "Si": 3.15}}, "run_times": ["r²SCAN+rVV10 relaxation, perturbation theory with a field and Allen–Feldman sums in our DFT code (102 atoms): 715 s on 16 vCPUs (AMD EPYC)."]}